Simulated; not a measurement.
{"subject": "Segregation of O as an interstitial to the Σ3 (111)[1-10] symmetric tilt boundary of RhAl (CsCl type)", "series": ["Guests as interstitials at the Σ3 (111)[1-10] symmetric tilt boundary of RhAl (CsCl type), in which the guest changes", "O as an interstitial at the grain boundaries of RhAl (CsCl type), in which the boundary changes"], "method": "Plane-wave PAW r²SCAN, at a cutoff of 540 eV, with no spin–orbit coupling, zero-point energy or entropy. The periodic cell has 112 sites and one guest for every 0.61 nm² of the boundary, 8.4 Å from its images. Its size is fixed, and its second boundary, whose atoms are held, is 12.4 Å away. The learned potential PET-MAD proposed forms at the boundary from 49 starts. r²SCAN relaxed 4 of those forms, mostly the likeliest to be lowest. The perfect crystal, in a cell of 128 sites, was searched likewise. Throughout, the perfect crystal included, the guest is an added atom. It may prefer another sort of site, which isn't compared here. A guest beside a vacancy wasn't tried, and a large one may lie lower there. Relaxations ran to 0.015 eV/Å, looser than the program's default, on 6 k-points with a Gaussian smearing of 0.25 eV. Each energy is a single point on 39 k-points, at a smearing of 0.15 eV, with a search for lower electronic states, extrapolated to no smearing. In those the program solves a few k-points and interpolates to the rest, which isn't its default, and the search's trials take a coarser mesh. The other cells' meshes are about as dense. The other methods are such single points on r²SCAN's lowest structures, scaled to their own volume of RhAl: PBEsol (510 eV, lengths × 0.9977) and RPBE (510 eV, lengths × 1.0142). Neighbours are an element's atoms up to 1.25 times as far as its nearest. A Bader charge is left out where the program warned that the basins are ill-defined. A segregation energy is a form's energy less that of the guest's lowest form in the perfect crystal, so a negative one means that the boundary binds it. The perfect crystal's lowest form was also relaxed in r²SCAN in a cell of 432 sites. That changes its lowest energy by -0.13 eV in r²SCAN, and the segregation energies count from there. PBEsol and RPBE take r²SCAN's change. Whether the guest would dissolve or precipitate isn't tested.", "known_errors": "In our tests on 6 cases in conducting compounds, twice the area moved the lowest segregation energy by 0.03 eV on average (3% of the mean size, and at most 0.05 eV), and the change in the work of separation by 0.02 eV on average (2% of the mean size, and at most 0.03 eV). Harder searches on other potentials found a form over 0.05 eV lower, in the bulk or at the boundary, in 1 of 20 random cases, and on the faces in 1 of 20. The wider cells were of NiAl, RuAl and TiN, the searches were in those, ZrN and TaN, and neither had a silicide or an antisite. An added guest in a conducting compound has many forms. ", "lab_check": "Too few measurements could be compared to pass or fail our segregation energies in conducting compounds. Against the only one, a loosely measured free energy in NiAl, r²SCAN bound the guest too strongly, by 438% of the measured size.", "clean_boundary": {"method": "r²SCAN", "crystal": "CsCl type", "sigma": 3, "disorientation_deg": 60.0, "energy_J_m2": 1.667, "excess_volume_A": 0.4, "work_of_separation_J_m2": 3.26, "roomiest_hole_radius_A": 2.08, "roomiest_hole_radius_in_the_bulk_A": 1.67, "repeat_in_coincidence_cells": 1, "found_by": "A search of 989 trials on interatomic potentials, ranked by the learned PET-MAD, varied the grains' slide, the boundary's number of atoms and its repeat, at the crystal's composition. r²SCAN relaxed the lowest candidates, and this is the lowest of those that ended soundly, or the simplest that ties with it."}, "in_the_perfect_crystal": [{"form": "interstitial", "r²SCAN": {"nearest_site_of_the_clean_cell_A": 1.49, "guest_to_neighbours_A": {"Al": [1.72, 1.72], "Rh": [2.31, 2.32, 2.32, 2.32]}, "guest_Voronoi_volume_A3": 9.2, "largest_move_of_the_host_A": 0.23, "guest_Bader_charge_e": -1.58}}], "at_the_boundary": [{"form": "interstitial, on the plane", "such_places_per_nm2": 19.52, "r²SCAN": {"nearest_site_of_the_clean_cell_A": 1.6, "guest_to_neighbours_A": {"Al": [1.76, 1.76], "Rh": [2.42, 2.42, 2.51, 2.52]}, "guest_Voronoi_volume_A3": 11.2, "largest_move_of_the_host_A": 0.31, "segregation_energy_eV": -1.14}}, {"form": "interstitial, 1.3 Å from the plane", "such_places_per_nm2": 39.05, "r²SCAN": {"nearest_site_of_the_clean_cell_A": 1.49, "guest_to_neighbours_A": {"Al": [1.79, 1.81], "Rh": [2.1, 2.34, 2.37]}, "guest_Voronoi_volume_A3": 10.7, "largest_move_of_the_host_A": 0.53, "segregation_energy_eV": -1.02}}, {"form": "interstitial, 2.7 Å from the plane", "such_places_per_nm2": 78.09, "r²SCAN": {"nearest_site_of_the_clean_cell_A": 1.24, "guest_to_neighbours_A": {"Al": [1.84, 1.93, 2.0], "Rh": [2.12, 2.14]}, "guest_Voronoi_volume_A3": 9.2, "largest_move_of_the_host_A": 0.98, "segregation_energy_eV": -0.12}}], "lowest_form": {"segregation_energy_eV": {"r²SCAN": -1.14, "PBEsol": -1.07, "RPBE": -1.01}, "agreement": "The methods agree on the sign. In r²SCAN, PBEsol and RPBE the boundary binds the guest. They span 0.13 eV, or 11% of the largest."}, "cohesion": {"method": "The cell is parted at a weak cut, though not the weakest, by 13 Å of vacuum, with a dipole correction, and relaxed. The change in the work of separation is the guest's energy on the faces less that in its lowest form at the boundary (Rice and Wang's measure), so a positive one strengthens it and a negative one embrittles it. This is ideal brittle parting, with no plasticity, and it matters only as far as the guest gathers there. r²SCAN relaxed 5 of the potential's forms on the faces.", "lab_check": "Too few measurements could be compared to pass or fail our changes to cohesion in conducting compounds. r²SCAN had the right sign for 0 of 2 guests that mechanical tests find to strengthen NiAl's boundaries, or for 2 of 2 with the guest left where the cut finds it. No other compound was checked.", "doubts": ["Some of these results are doubtful; see the notes after them."], "with_the_guest_in_its_lowest_form_on_or_just_under_either_face": {"form": "added, 0.6 Å beyond the outermost plane of a face that ends in Al", "r²SCAN": {"guest_to_neighbours_A": {"Al": [1.76, 1.85], "Rh": [2.17]}, "largest_move_of_the_host_A": 0.77, "guest_Bader_charge_e": -1.57, "change_in_work_function_eV": -0.08, "segregation_energy_eV": -3.06}, "change_in_work_of_separation_eV_per_guest": {"r²SCAN": -1.92, "PBEsol": -1.92, "RPBE": -1.92}, "at_this_coverage": {"r²SCAN": {"J_m2": -0.5, "percent_of_the_clean_work": -15.4}}, "agreement": "The methods agree on the sign. In r²SCAN, PBEsol and RPBE it lowers the work of this parting, which may not be the easiest. They span 0.00 eV, or 0% of the largest."}, "with_the_guest_left_where_that_cut_finds_it": {"form": "added, 0.9 Å beyond the outermost plane of a face that ends in Al", "r²SCAN": {"guest_to_neighbours_A": {"Al": [1.7], "Rh": [2.07]}, "largest_move_of_the_host_A": 0.25, "guest_Bader_charge_e": -1.33, "change_in_work_function_eV": 0.29, "segregation_energy_eV": -2.75}, "change_in_work_of_separation_eV_per_guest": {"r²SCAN": -1.61, "PBEsol": -1.71, "RPBE": -1.69}, "at_this_coverage": {"r²SCAN": {"J_m2": -0.42, "percent_of_the_clean_work": -12.9}}, "agreement": "The methods agree on the sign. In r²SCAN, PBEsol and RPBE it lowers the work of this parting, which isn't the easiest. They span 0.10 eV, or 6% of the largest."}, "notes_on_the_results": {"doubts": ["So its faces are metastable, and the value of a guest that disturbs them is unsure by up to about 0.3 eV."]}}, "structure": {"about": "The lowest form at the boundary, relaxed in r²SCAN, in Å, from the guest outwards. The boundary is normal to z.", "cell": [[8.425, 0.0, 0.0], [4.212, 7.296, 0.0], [0.0, 0.0, 24.867]], "atoms": "O 0.00 0.00 0.00; Al 1.05 -0.61 1.26; Al 1.05 -0.61 -1.27; Rh 1.02 2.19 0.00; Rh -1.39 -1.98 0.00; Rh -1.26 0.72 2.05; Rh -1.26 0.72 -2.06; Al 0.90 1.92 2.72; Al 0.90 1.92 -2.73; Al -1.22 -1.74 2.72; Al -1.21 -1.74 -2.73; Rh 3.05 -1.76 0.00; Al -1.21 3.12 1.23; Al -1.21 3.12 -1.23; Al -3.31 -0.52 1.23; Al -3.31 -0.52 -1.23; Rh 3.01 0.70 1.96; Rh 3.01 0.70 -1.96; Rh 0.90 -2.97 1.96; Rh 0.90 -2.97 -1.97; Rh 0.89 -0.52 3.69; Rh 0.89 -0.52 -3.69; Al 3.03 -1.75 2.75; Al 3.03 -1.75 -2.76; Al 3.02 3.11 1.23; Al 3.02 3.12 -1.23; Al -1.22 0.70 4.51; Al -1.22 0.70 -4.52; Rh -3.33 -2.95 1.97; Rh -3.33 -2.95 -1.98; Rh -1.20 3.14 3.71; Rh -3.33 -0.54 3.71; Rh -1.20 3.15 -3.72; Rh -3.33 -0.54 -3.72; Al 3.00 0.69 4.50; Al 0.90 -2.95 4.50; Al 3.00 0.69 -4.50; Al 0.90 -2.95 -4.50; Rh 5.14 1.90 0.00; Rh 3.01 3.12 3.70; Rh 3.01 3.12 -3.70; Rh 0.90 1.91 5.38; Rh -1.21 -1.74 5.38; Rh 0.90 1.91 -5.38; Rh -1.21 -1.74 -5.38; Al 5.12 1.90 2.75; Al 5.12 1.90 -2.75; Al 0.90 -0.52 6.23; Al 0.90 -0.52 -6.23; Al -3.31 -2.96 4.50; Al -3.31 -2.95 -4.51; Rh 2.99 -1.73 5.39; Rh 2.99 -1.73 -5.40; Al -1.21 3.13 6.23; Al -3.32 -0.52 6.23; Al -1.21 3.13 -6.24; Al -3.32 -0.52 -6.24; Rh -1.21 0.70 7.09; Rh -1.21 0.70 -7.09; Al 3.00 3.13 6.23; Al 3.00 3.13 -6.23; Rh 5.11 1.91 5.38; Rh 5.11 1.91 -5.39; Rh 3.00 0.70 7.09; Rh 0.90 -2.95 7.09; Rh 3.00 0.70 -7.10; Rh 0.90 -2.95 -7.10; Al 0.90 1.91 7.96; Al -1.21 -1.74 7.96; Al -1.21 -1.73 -7.97; Al 0.90 1.91 -7.97; Rh -3.31 -2.95 7.09; Rh -3.31 -2.95 -7.09; Al 3.00 -1.73 7.96; Al 3.00 -1.73 -7.97; Rh 0.90 -0.52 8.76; Rh 0.90 -0.52 -8.77; Rh -1.21 3.13 8.76; Rh -3.31 -0.52 8.76; Rh -3.31 -0.52 -8.77; Rh -1.21 3.13 -8.77; Al 5.11 1.91 7.96; Al 5.11 1.91 -7.97; Rh 3.00 3.13 8.76; Rh 3.00 3.13 -8.77; Al -1.21 0.70 9.73; Al -1.21 0.70 -9.73; Al 0.90 -2.95 9.73; Al 3.00 0.70 9.73; Al 0.90 -2.95 -9.73; Al 3.00 0.70 -9.73; Al -3.31 -2.95 9.73; Al -3.31 -2.95 -9.73; Rh -1.21 -1.73 10.50; Rh 0.90 1.91 10.50; Rh -1.21 -1.73 -10.50; Rh 0.90 1.91 -10.50; Rh 3.00 -1.73 10.50; Rh 3.00 -1.73 -10.50; Al 0.90 -0.52 11.21; Al 0.90 -0.52 -11.21; Al -3.31 -0.52 11.21; Al -1.21 3.13 11.21; Al -3.31 -0.52 -11.21; Al -1.21 3.13 -11.21; Rh 5.11 1.91 10.50; Rh 5.11 1.91 -10.50; Al 3.00 3.13 11.21; Al 3.00 3.13 -11.21; Rh -1.21 0.70 12.43; Rh 0.90 -2.95 12.43; Rh 3.00 0.70 12.43; Rh -3.31 -2.95 12.43"}, "run_times": ["relaxations with the learned potential PET-MAD, which propose the guest's sites, 3 runs (112 to 128 atoms): 131 to 191 s each on 16 vCPUs (AMD EPYC).", "r²SCAN relaxation, 19 runs (112 to 129 atoms): 124 to 643 s each on 8 vCPUs (AMD EPYC, Intel Xeon).", "r²SCAN single point, with a search for lower electronic states, in the DFT code, 8 runs (112 to 128 atoms): 32 to 47 s each on one H200.", "r²SCAN single point, with a search for lower electronic states, in the DFT code, 2 runs (112 to 129 atoms): 347 to 586 s each on 16 vCPUs (AMD EPYC, Intel Xeon).", "PBEsol stresses of the perfect crystal, for its lattice, in the DFT code (2 atoms): 10 s on 16 vCPUs (AMD EPYC).", "PBEsol single point, with a search for lower electronic states, in the DFT code, 5 runs (112 to 129 atoms): 21 to 26 s each on one H200.", "RPBE stresses of the perfect crystal, for its lattice, in the DFT code (2 atoms): 8 s on 16 vCPUs (AMD EPYC).", "RPBE single point, with a search for lower electronic states, in the DFT code, 5 runs (112 to 129 atoms): 25 to 32 s each on one H200.", "PBEsol single point, with a search for lower electronic states, in the DFT code, 2 runs (112 to 113 atoms): 223 to 288 s each on 16 vCPUs (AMD EPYC).", "RPBE single point, with a search for lower electronic states, in the DFT code, 2 runs (112 to 113 atoms): 279 to 281 s each on 16 vCPUs (AMD EPYC).", "r²SCAN single point, with a search for lower electronic states, in the DFT code, 3 runs (129 to 433 atoms): 37 to 172 s each on one H100.", "r²SCAN relaxation (433 atoms): 24 s on one H100."]}